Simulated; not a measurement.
{"formula": "K2MnTe2", "space_group": "Ibam", "property": "relaxed structure and formation energy", "method": {"name": "r²SCAN+rVV10", "program": "dft", "known_error": "On compounds with a large volume per atom in our tests, it missed measured formation enthalpies by 0.06 eV per atom and volumes by 1.7% on average. Its competing phases and elements may have used any of our builds. Put on one zero, their energies agreed within 0.13 meV per atom in nine of ten, but about one magnetic run in fifty ended in another state."}, "notes": ["A learned potential took the relaxation's first steps, and DFT finished it. No distortion of lower symmetry was looked for, except any that an order of spins or orbitals brings, so the crystal may be unstable against one.", "The values with spin–orbit coupling rest on a further run, with no atom moved and the spins started along c. All the others leave it out.", "The hull is built from a list of measured and predicted phases of these elements, in the same method. Most of those were relaxed by a learned potential and then loosely by DFT, which in a few left the potential's cell as it was.", "In our tests the cohesive energies of 22 transition metals missed by 0.4 eV per atom on average, and a compound carries its elements' errors in proportion.", "The formation energy is relative to bcc K, antiferromagnetic δ-Mn (lower in r²SCAN+rVV10 than its usual form) and trigonal Te.", "Our list of phases has no other structure of this formula, so none was compared.", "Without a U, the gap in r²SCAN+rVV10 of a compound with moments on an open d shell can be several times too narrow.", "With spin–orbit coupling a gap in r²SCAN+rVV10 is usually too narrow, so it needn't be nearer the real one than the gap without.", "r²SCAN+rVV10 can choose the wrong magnetic order, or give one to a crystal that really has none."], "structure": {"cell": {"a": 7.399, "b": 14.101, "c": 6.797}, "sites": [["K", "8j", 0.1757, 0.357, 0], ["Mn", "4a", 0, 0, 0.25], ["Te", "8j", 0.201, 0.1089, 0]], "relaxed_in": "r²SCAN+rVV10", "before_relaxation": {"source": "a measured one from the Crystallography Open Database", "space_group": "Ibam", "cell": {"a": 7.478, "b": 14.105, "c": 6.873}, "sites": [["K", "8j", 0.172, 0.3555, 0], ["Mn", "4a", 0, 0, 0.25], ["Te", "8j", 0.2011, 0.1089, 0]]}}, "values": {"formation_energy_eV_per_atom": -1.073, "energy_above_hull_meV_per_atom": 0, "cohesive_energy_eV_per_atom": 3.14, "band_gap_eV": 2.66, "gap_is_direct": false, "least_direct_gap_eV": 2.72, "density_g_per_cm3": 3.64, "volume_Å3_per_atom": 35.45, "magnetic_order": "antiferromagnetic", "kind_of_order_is_decided_in_this_method": true, "net_moment_μB_per_formula_unit": 0.0, "formation_energy_with_spin_orbit_eV_per_atom": -1.066, "band_gap_with_spin_orbit_eV": 2.5, "dimensions_of_bonding": 3, "is_polar": false, "nearest_neighbours_Å": {"Mn–Te": 2.73, "K–Te": 3.5}, "neighbours": {"K": "6 Te at 3.50 to 3.92 Å and 2 Mn at 3.57 Å [KTe₆ octahedron, uneven bonds, angles 69 to 104°]", "Mn": "4 Te at 2.73 Å [MnTe₄ tetrahedron, angles 103 to 114°]", "Te": "2 Mn at 2.73 Å (77° apart) and 6 K at 3.50 to 3.92 Å"}, "shortest_distances_of_other_pairs_Å": {"Mn–Mn": 3.4}, "lowest_mixture_of_other_formulas": [{"formula": "K6MnTe4", "space_group": "P6_3mc", "share_of_atoms": 0.55, "formation_energy_eV_per_atom": -1.158, "structure_is_from": "the Materials Project"}, {"formula": "K2Mn3Te4", "space_group": "Ibam", "share_of_atoms": 0.45, "formation_energy_eV_per_atom": -0.887, "structure_is_by_analogy": true}], "energy_above_that_mixture_meV_per_atom": -37}, "measured": ["Measured at an unlisted temperature: a = 7.478 Å, b = 14.105 Å and c = 6.873 Å (Bronger et al., Zeitschrift für anorganische und allgemeine Chemie 574, 99, 1989; COD 1539897). The relaxed volume is 2.2% smaller. In the measured cell, the relaxed fractional coordinates put every atom within 0.04 Å of its measured place.", "Measured: volume 36.25 Å³/atom (diffraction)."], "notes_on_the_results": {"notes": ["Through its 4 Te, Mn shares edges with 2 Mn. That count leaves out K.", "The relaxed crystal is itself among the listed phases, one from the Materials Project, and the Materials Project or the COD lists a sample in its space group.", "The band gap is indirect, from a point near k = (0, 0, 0.44) to the zone-boundary point k = (0, 1, 0). The least direct gap lies at a point near k = (0, 0, 0.44). Here k is in the reciprocal axes of the conventional cell."]}, "run_times": {"relaxation_and_ground_state": ["r²SCAN+rVV10 single point, 6 runs (spin-polarised): from 10 s (10 atoms, 16 k-points, light settings) to 19 s (20 atoms, 8 k-points, light settings) on 4 vCPUs (AMD EPYC), summing to 85 s.", "r²SCAN+rVV10 single point, 4 runs (20 atoms, spin-polarised, light settings): from 8 s (8 k-points) to 12 s (16 k-points) on 16 vCPUs (AMD EPYC), summing to 37 s.", "r²SCAN+rVV10 relaxation, 4 runs (10 atoms, spin-polarised): from 13 s (135 k-points, 2 steps) to 25 s (32 k-points, 6 steps) on 16 vCPUs (AMD EPYC), summing to 72 s.", "r²SCAN+rVV10 single point with band energies, 2 runs (10 atoms, 135 k-points, spin-polarised): 25 s (bands at 62 k-points) and 31 s (bands at 47 k-points) on 16 vCPUs (AMD EPYC).", "r²SCAN+rVV10 single point with band energies (10 atoms, 16 k-points, bands at 11 k-points, spin-polarised): 20 s on 4 vCPUs (AMD EPYC).", "r²SCAN+rVV10+SOC single point with band energies, 2 runs (10 atoms, 16 k-points): 59 s (bands at 11 k-points) and 4.9 min (with a search for the band edges over many further k-points) on 16 vCPUs (AMD EPYC).", "Together these used 2.4 vCPU-hours."]}}